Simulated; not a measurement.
{"series": "A molecule breaks one of a surface atom's bonds (the etchant: HI; the proton's relay: none; the surface: Ge(100)-(2×1), with one H on each dimer atom; the site: 1; the atom's end groups at first: I; the kind of bond: one to the solid; the earlier steps' gas: HI)", "what_changes": "the number of earlier steps on that atom, and where an atom has unlike bonds the one that breaks", "about": "These values are gathered from the members' own records, and the series may have further members that aren't given here. A pair of members is compared in the methods that have both. The methods disagree on it if two put it in opposite orders, each by more than any stated margin, and it's otherwise too close to tell if one is within that margin. Signs are counted likewise. A percentage is null where the mean size is within the margin. Agreement between methods doesn't show that they're right.", "quantities": [{"quantity": "the barrier from the lowest earlier minimum on the surface to the saddle, in eV", "methods_and_checks": [{"for": ["0, (*Ge)₂(*GeH)GeI, bond to *Ge (a back bond)", "1, (*Ge)₂GeI₂, bond to *Ge (a back bond)"], "about": "Plane-wave PAW DFT on slabs in VASP 6.6.1, with no zero-point terms. A learned potential proposed the structures, r²SCAN+rVV10 converged them, and any other method is a single point on those. Where 17 saddles from the same search were set against experiments, mostly for small molecules on silicon and metals, r²SCAN+rVV10's energy from the gas was off by 0.38 eV on average (70% of their mean size), and too low in 16. Against seven measured activation energies of eliminations from silanes, halodisilanes and germanes in the gas, r²SCAN+rVV10 with zero-point terms was off by 0.18 eV on average (8%), and missed our mark on the changes between like reactions (0.28 eV off, or about 100% of their mean size). On those molecules ωB97M-V (7%) and CCSD(T) (5%) met our marks. The highest step of one atom's removal didn't predict the measured activation energies of eight whole etches of Si and SiO₂, and missed our mark. Three of those, all by halogens or their atoms, had a stage for which no path to a stable product was found, and the other five were off by 0.8 eV on average (about 80%). These checks, and any counts of repeated searches, are from calculations in our DFT code, another code. The quickest 26 of 28 steps that were searched afresh in both codes had the same sort of outcome, though in one a search found only a part of the path. Their r²SCAN+rVV10 barriers and other energies differed by a mean 0.018 eV (under 2%), and by at most 0.05 eV but for two reaction energies (0.13 and 0.28 eV), whose searches probably found different products. The other 2 weren't compared. RPBE has no dispersion term, so can put a state that dispersion binds, as it does a large adsorbed molecule, far too high. The methods' agreement is therefore also counted without it. A value “on a cluster” is a hybrid's on the slab, corrected to the named method on a cluster that is cut from it, and so isn't independent of that hybrid's."}, {"for": ["0, (*Ge)₂(*GeH)GeI, bond to *GeH (a dimer bond)"], "about": "Plane-wave PAW DFT on slabs in VASP 6.6.1, with no zero-point terms. A learned potential proposed the structures, r²SCAN+rVV10 converged them, and any other method is a single point on those. Where 17 saddles from the same search were set against experiments, mostly for small molecules on silicon and metals, r²SCAN+rVV10's energy from the gas was off by 0.38 eV on average (70% of their mean size), and too low in 16. Against seven measured activation energies of eliminations from silanes, halodisilanes and germanes in the gas, r²SCAN+rVV10 with zero-point terms was off by 0.18 eV on average (8%), and missed our mark on the changes between like reactions (0.28 eV off, or about 100% of their mean size). On those molecules ωB97M-V (7%) and CCSD(T) (5%) met our marks. The highest step of one atom's removal didn't predict the measured activation energies of eight whole etches of Si and SiO₂, and missed our mark. Three of those, all by halogens or their atoms, had a stage for which no path to a stable product was found, and the other five were off by 0.8 eV on average (about 80%). These checks, and any counts of repeated searches, are from calculations in our DFT code, another code. The quickest 26 of 28 steps that were searched afresh in both codes had the same sort of outcome, though in one a search found only a part of the path. Their r²SCAN+rVV10 barriers and other energies differed by a mean 0.018 eV (under 2%), and by at most 0.05 eV but for two reaction energies (0.13 and 0.28 eV), whose searches probably found different products. The other 2 weren't compared. RPBE has no dispersion term, so can put a state that dispersion binds, as it does a large adsorbed molecule, far too high. The methods' agreement is therefore also counted without it."}], "members": [{"member": "0, (*Ge)₂(*GeH)GeI, bond to *Ge (a back bond)", "r²SCAN+rVV10": 1.17, "HSE06-D3(BJ)": 1.23, "rev-vdW-DF2": 1.07, "RPBE": 1.58, "ωB97M-V on a cluster": 1.33}, {"member": "0, (*Ge)₂(*GeH)GeI, bond to *GeH (a dimer bond)", "note": "No path was found."}, {"member": "1, (*Ge)₂GeI₂, bond to *Ge (a back bond)", "note": "Its own record lists a doubt.", "r²SCAN+rVV10": 1.24, "HSE06-D3(BJ)": 1.31, "rev-vdW-DF2": 1.08, "RPBE": 1.36, "ωB97M-V on a cluster": 1.47}], "agreement": {"margin": 0.03, "all methods but RPBE and ωB97M-V on a cluster": {"on_each_member's_sign": {"agree": 2, "disagree": 0}, "on_each_pair's_order": {"agree": 0, "disagree": 0, "too_close_to_tell": 1}}, "all methods": {"on_each_member's_sign": {"agree": 2, "disagree": 0}, "on_each_pair's_order": {"agree": 0, "disagree": 1}}, "HSE06-D3(BJ) against r²SCAN+rVV10": {"on_each_member's_sign": {"agree": 2, "disagree": 0}, "on_each_pair's_order": {"agree": 1, "disagree": 0}, "mean_difference": 0.065, "mean_absolute_difference_as_percent_of_the_mean_size": 5.4, "mean_absolute_difference_in_changes_between_members_as_percent_of_their_mean_size": 14.3}, "rev-vdW-DF2 against r²SCAN+rVV10": {"on_each_member's_sign": {"agree": 2, "disagree": 0}, "on_each_pair's_order": {"agree": 0, "disagree": 0, "too_close_to_tell": 1}, "mean_difference": -0.13, "mean_absolute_difference_as_percent_of_the_mean_size": 10.8, "mean_absolute_difference_in_changes_between_members_as_percent_of_their_mean_size": 85.7}, "RPBE against r²SCAN+rVV10": {"on_each_member's_sign": {"agree": 2, "disagree": 0}, "on_each_pair's_order": {"agree": 0, "disagree": 1}, "mean_difference": 0.265, "mean_absolute_difference_as_percent_of_the_mean_size": 22.0, "mean_absolute_difference_in_changes_between_members_as_percent_of_their_mean_size": 414.3}, "ωB97M-V on a cluster against r²SCAN+rVV10": {"on_each_member's_sign": {"agree": 2, "disagree": 0}, "on_each_pair's_order": {"agree": 1, "disagree": 0}, "mean_difference": 0.195, "mean_absolute_difference_as_percent_of_the_mean_size": 16.2, "mean_absolute_difference_in_changes_between_members_as_percent_of_their_mean_size": 100.0}}}, {"quantity": "the largest rise on the whole way from the reactants to the products, any desorption included, in eV", "methods_and_checks": [{"for": ["0, (*Ge)₂(*GeH)GeI, bond to *Ge (a back bond)", "1, (*Ge)₂GeI₂, bond to *Ge (a back bond)"], "about": "Plane-wave PAW DFT on slabs in VASP 6.6.1, with no zero-point terms. A learned potential proposed the structures, r²SCAN+rVV10 converged them, and any other method is a single point on those. Where 17 saddles from the same search were set against experiments, mostly for small molecules on silicon and metals, r²SCAN+rVV10's energy from the gas was off by 0.38 eV on average (70% of their mean size), and too low in 16. Against seven measured activation energies of eliminations from silanes, halodisilanes and germanes in the gas, r²SCAN+rVV10 with zero-point terms was off by 0.18 eV on average (8%), and missed our mark on the changes between like reactions (0.28 eV off, or about 100% of their mean size). On those molecules ωB97M-V (7%) and CCSD(T) (5%) met our marks. The highest step of one atom's removal didn't predict the measured activation energies of eight whole etches of Si and SiO₂, and missed our mark. Three of those, all by halogens or their atoms, had a stage for which no path to a stable product was found, and the other five were off by 0.8 eV on average (about 80%). These checks, and any counts of repeated searches, are from calculations in our DFT code, another code. The quickest 26 of 28 steps that were searched afresh in both codes had the same sort of outcome, though in one a search found only a part of the path. Their r²SCAN+rVV10 barriers and other energies differed by a mean 0.018 eV (under 2%), and by at most 0.05 eV but for two reaction energies (0.13 and 0.28 eV), whose searches probably found different products. The other 2 weren't compared. RPBE has no dispersion term, so can put a state that dispersion binds, as it does a large adsorbed molecule, far too high. The methods' agreement is therefore also counted without it. A value “on a cluster” is a hybrid's on the slab, corrected to the named method on a cluster that is cut from it, and so isn't independent of that hybrid's."}, {"for": ["0, (*Ge)₂(*GeH)GeI, bond to *GeH (a dimer bond)"], "about": "Plane-wave PAW DFT on slabs in VASP 6.6.1, with no zero-point terms. A learned potential proposed the structures, r²SCAN+rVV10 converged them, and any other method is a single point on those. Where 17 saddles from the same search were set against experiments, mostly for small molecules on silicon and metals, r²SCAN+rVV10's energy from the gas was off by 0.38 eV on average (70% of their mean size), and too low in 16. Against seven measured activation energies of eliminations from silanes, halodisilanes and germanes in the gas, r²SCAN+rVV10 with zero-point terms was off by 0.18 eV on average (8%), and missed our mark on the changes between like reactions (0.28 eV off, or about 100% of their mean size). On those molecules ωB97M-V (7%) and CCSD(T) (5%) met our marks. The highest step of one atom's removal didn't predict the measured activation energies of eight whole etches of Si and SiO₂, and missed our mark. Three of those, all by halogens or their atoms, had a stage for which no path to a stable product was found, and the other five were off by 0.8 eV on average (about 80%). These checks, and any counts of repeated searches, are from calculations in our DFT code, another code. The quickest 26 of 28 steps that were searched afresh in both codes had the same sort of outcome, though in one a search found only a part of the path. Their r²SCAN+rVV10 barriers and other energies differed by a mean 0.018 eV (under 2%), and by at most 0.05 eV but for two reaction energies (0.13 and 0.28 eV), whose searches probably found different products. The other 2 weren't compared. RPBE has no dispersion term, so can put a state that dispersion binds, as it does a large adsorbed molecule, far too high. The methods' agreement is therefore also counted without it."}], "members": [{"member": "0, (*Ge)₂(*GeH)GeI, bond to *Ge (a back bond)", "r²SCAN+rVV10": 1.17, "HSE06-D3(BJ)": 1.23, "rev-vdW-DF2": 1.07, "RPBE": 1.58, "ωB97M-V on a cluster": 1.33}, {"member": "0, (*Ge)₂(*GeH)GeI, bond to *GeH (a dimer bond)", "note": "No path was found."}, {"member": "1, (*Ge)₂GeI₂, bond to *Ge (a back bond)", "note": "Its own record lists a doubt.", "r²SCAN+rVV10": 1.24, "HSE06-D3(BJ)": 1.31, "rev-vdW-DF2": 1.08, "RPBE": 1.55, "ωB97M-V on a cluster": 1.47}], "agreement": {"margin": 0.03, "all methods but RPBE and ωB97M-V on a cluster": {"on_each_member's_sign": {"agree": 2, "disagree": 0}, "on_each_pair's_order": {"agree": 0, "disagree": 0, "too_close_to_tell": 1}}, "all methods": {"on_each_member's_sign": {"agree": 2, "disagree": 0}, "on_each_pair's_order": {"agree": 0, "disagree": 0, "too_close_to_tell": 1}}, "HSE06-D3(BJ) against r²SCAN+rVV10": {"on_each_member's_sign": {"agree": 2, "disagree": 0}, "on_each_pair's_order": {"agree": 1, "disagree": 0}, "mean_difference": 0.065, "mean_absolute_difference_as_percent_of_the_mean_size": 5.4, "mean_absolute_difference_in_changes_between_members_as_percent_of_their_mean_size": 14.3}, "rev-vdW-DF2 against r²SCAN+rVV10": {"on_each_member's_sign": {"agree": 2, "disagree": 0}, "on_each_pair's_order": {"agree": 0, "disagree": 0, "too_close_to_tell": 1}, "mean_difference": -0.13, "mean_absolute_difference_as_percent_of_the_mean_size": 10.8, "mean_absolute_difference_in_changes_between_members_as_percent_of_their_mean_size": 85.7}, "RPBE against r²SCAN+rVV10": {"on_each_member's_sign": {"agree": 2, "disagree": 0}, "on_each_pair's_order": {"agree": 0, "disagree": 0, "too_close_to_tell": 1}, "mean_difference": 0.36, "mean_absolute_difference_as_percent_of_the_mean_size": 29.9, "mean_absolute_difference_in_changes_between_members_as_percent_of_their_mean_size": 142.9}, "ωB97M-V on a cluster against r²SCAN+rVV10": {"on_each_member's_sign": {"agree": 2, "disagree": 0}, "on_each_pair's_order": {"agree": 1, "disagree": 0}, "mean_difference": 0.195, "mean_absolute_difference_as_percent_of_the_mean_size": 16.2, "mean_absolute_difference_in_changes_between_members_as_percent_of_their_mean_size": 100.0}}}, {"quantity": "the saddle's energy from the gas, in eV", "methods_and_checks": [{"for": ["0, (*Ge)₂(*GeH)GeI, bond to *Ge (a back bond)", "1, (*Ge)₂GeI₂, bond to *Ge (a back bond)"], "about": "Plane-wave PAW DFT on slabs in VASP 6.6.1, with no zero-point terms. A learned potential proposed the structures, r²SCAN+rVV10 converged them, and any other method is a single point on those. Where 17 saddles from the same search were set against experiments, mostly for small molecules on silicon and metals, r²SCAN+rVV10's energy from the gas was off by 0.38 eV on average (70% of their mean size), and too low in 16. Against seven measured activation energies of eliminations from silanes, halodisilanes and germanes in the gas, r²SCAN+rVV10 with zero-point terms was off by 0.18 eV on average (8%), and missed our mark on the changes between like reactions (0.28 eV off, or about 100% of their mean size). On those molecules ωB97M-V (7%) and CCSD(T) (5%) met our marks. The highest step of one atom's removal didn't predict the measured activation energies of eight whole etches of Si and SiO₂, and missed our mark. Three of those, all by halogens or their atoms, had a stage for which no path to a stable product was found, and the other five were off by 0.8 eV on average (about 80%). These checks, and any counts of repeated searches, are from calculations in our DFT code, another code. The quickest 26 of 28 steps that were searched afresh in both codes had the same sort of outcome, though in one a search found only a part of the path. Their r²SCAN+rVV10 barriers and other energies differed by a mean 0.018 eV (under 2%), and by at most 0.05 eV but for two reaction energies (0.13 and 0.28 eV), whose searches probably found different products. The other 2 weren't compared. RPBE has no dispersion term, so can put a state that dispersion binds, as it does a large adsorbed molecule, far too high. The methods' agreement is therefore also counted without it. A value “on a cluster” is a hybrid's on the slab, corrected to the named method on a cluster that is cut from it, and so isn't independent of that hybrid's."}, {"for": ["0, (*Ge)₂(*GeH)GeI, bond to *GeH (a dimer bond)"], "about": "Plane-wave PAW DFT on slabs in VASP 6.6.1, with no zero-point terms. A learned potential proposed the structures, r²SCAN+rVV10 converged them, and any other method is a single point on those. Where 17 saddles from the same search were set against experiments, mostly for small molecules on silicon and metals, r²SCAN+rVV10's energy from the gas was off by 0.38 eV on average (70% of their mean size), and too low in 16. Against seven measured activation energies of eliminations from silanes, halodisilanes and germanes in the gas, r²SCAN+rVV10 with zero-point terms was off by 0.18 eV on average (8%), and missed our mark on the changes between like reactions (0.28 eV off, or about 100% of their mean size). On those molecules ωB97M-V (7%) and CCSD(T) (5%) met our marks. The highest step of one atom's removal didn't predict the measured activation energies of eight whole etches of Si and SiO₂, and missed our mark. Three of those, all by halogens or their atoms, had a stage for which no path to a stable product was found, and the other five were off by 0.8 eV on average (about 80%). These checks, and any counts of repeated searches, are from calculations in our DFT code, another code. The quickest 26 of 28 steps that were searched afresh in both codes had the same sort of outcome, though in one a search found only a part of the path. Their r²SCAN+rVV10 barriers and other energies differed by a mean 0.018 eV (under 2%), and by at most 0.05 eV but for two reaction energies (0.13 and 0.28 eV), whose searches probably found different products. The other 2 weren't compared. RPBE has no dispersion term, so can put a state that dispersion binds, as it does a large adsorbed molecule, far too high. The methods' agreement is therefore also counted without it."}], "members": [{"member": "0, (*Ge)₂(*GeH)GeI, bond to *Ge (a back bond)", "r²SCAN+rVV10": 0.97, "HSE06-D3(BJ)": 0.93, "rev-vdW-DF2": 0.83, "RPBE": 1.58, "ωB97M-V on a cluster": 1.09}, {"member": "0, (*Ge)₂(*GeH)GeI, bond to *GeH (a dimer bond)", "note": "No path was found."}, {"member": "1, (*Ge)₂GeI₂, bond to *Ge (a back bond)", "note": "Its own record lists a doubt.", "r²SCAN+rVV10": 0.98, "HSE06-D3(BJ)": 0.94, "rev-vdW-DF2": 0.81, "RPBE": 1.55, "ωB97M-V on a cluster": 1.15}], "agreement": {"margin": 0.03, "all methods but RPBE and ωB97M-V on a cluster": {"on_each_member's_sign": {"agree": 2, "disagree": 0}, "on_each_pair's_order": {"agree": 0, "disagree": 0, "too_close_to_tell": 1}}, "all methods": {"on_each_member's_sign": {"agree": 2, "disagree": 0}, "on_each_pair's_order": {"agree": 0, "disagree": 0, "too_close_to_tell": 1}}, "HSE06-D3(BJ) against r²SCAN+rVV10": {"on_each_member's_sign": {"agree": 2, "disagree": 0}, "on_each_pair's_order": {"agree": 0, "disagree": 0, "too_close_to_tell": 1}, "mean_difference": -0.04, "mean_absolute_difference_as_percent_of_the_mean_size": 4.1, "mean_absolute_difference_in_changes_between_members_as_percent_of_their_mean_size": null}, "rev-vdW-DF2 against r²SCAN+rVV10": {"on_each_member's_sign": {"agree": 2, "disagree": 0}, "on_each_pair's_order": {"agree": 0, "disagree": 0, "too_close_to_tell": 1}, "mean_difference": -0.155, "mean_absolute_difference_as_percent_of_the_mean_size": 15.9, "mean_absolute_difference_in_changes_between_members_as_percent_of_their_mean_size": null}, "RPBE against r²SCAN+rVV10": {"on_each_member's_sign": {"agree": 2, "disagree": 0}, "on_each_pair's_order": {"agree": 0, "disagree": 0, "too_close_to_tell": 1}, "mean_difference": 0.59, "mean_absolute_difference_as_percent_of_the_mean_size": 60.5, "mean_absolute_difference_in_changes_between_members_as_percent_of_their_mean_size": null}, "ωB97M-V on a cluster against r²SCAN+rVV10": {"on_each_member's_sign": {"agree": 2, "disagree": 0}, "on_each_pair's_order": {"agree": 0, "disagree": 0, "too_close_to_tell": 1}, "mean_difference": 0.145, "mean_absolute_difference_as_percent_of_the_mean_size": 14.9, "mean_absolute_difference_in_changes_between_members_as_percent_of_their_mean_size": null}}}, {"quantity": "the adsorption energy, in eV", "methods_and_checks": [{"for": ["0, (*Ge)₂(*GeH)GeI, bond to *Ge (a back bond)", "1, (*Ge)₂GeI₂, bond to *Ge (a back bond)"], "about": "Plane-wave PAW DFT on slabs in VASP 6.6.1, with no zero-point terms. A learned potential proposed the structures, r²SCAN+rVV10 converged them, and any other method is a single point on those. Where 17 saddles from the same search were set against experiments, mostly for small molecules on silicon and metals, r²SCAN+rVV10's energy from the gas was off by 0.38 eV on average (70% of their mean size), and too low in 16. Against seven measured activation energies of eliminations from silanes, halodisilanes and germanes in the gas, r²SCAN+rVV10 with zero-point terms was off by 0.18 eV on average (8%), and missed our mark on the changes between like reactions (0.28 eV off, or about 100% of their mean size). On those molecules ωB97M-V (7%) and CCSD(T) (5%) met our marks. The highest step of one atom's removal didn't predict the measured activation energies of eight whole etches of Si and SiO₂, and missed our mark. Three of those, all by halogens or their atoms, had a stage for which no path to a stable product was found, and the other five were off by 0.8 eV on average (about 80%). These checks, and any counts of repeated searches, are from calculations in our DFT code, another code. The quickest 26 of 28 steps that were searched afresh in both codes had the same sort of outcome, though in one a search found only a part of the path. Their r²SCAN+rVV10 barriers and other energies differed by a mean 0.018 eV (under 2%), and by at most 0.05 eV but for two reaction energies (0.13 and 0.28 eV), whose searches probably found different products. The other 2 weren't compared. RPBE has no dispersion term, so can put a state that dispersion binds, as it does a large adsorbed molecule, far too high. The methods' agreement is therefore also counted without it. A value “on a cluster” is a hybrid's on the slab, corrected to the named method on a cluster that is cut from it, and so isn't independent of that hybrid's."}, {"for": ["0, (*Ge)₂(*GeH)GeI, bond to *GeH (a dimer bond)"], "about": "Plane-wave PAW DFT on slabs in VASP 6.6.1, with no zero-point terms. A learned potential proposed the structures, r²SCAN+rVV10 converged them, and any other method is a single point on those. Where 17 saddles from the same search were set against experiments, mostly for small molecules on silicon and metals, r²SCAN+rVV10's energy from the gas was off by 0.38 eV on average (70% of their mean size), and too low in 16. Against seven measured activation energies of eliminations from silanes, halodisilanes and germanes in the gas, r²SCAN+rVV10 with zero-point terms was off by 0.18 eV on average (8%), and missed our mark on the changes between like reactions (0.28 eV off, or about 100% of their mean size). On those molecules ωB97M-V (7%) and CCSD(T) (5%) met our marks. The highest step of one atom's removal didn't predict the measured activation energies of eight whole etches of Si and SiO₂, and missed our mark. Three of those, all by halogens or their atoms, had a stage for which no path to a stable product was found, and the other five were off by 0.8 eV on average (about 80%). These checks, and any counts of repeated searches, are from calculations in our DFT code, another code. The quickest 26 of 28 steps that were searched afresh in both codes had the same sort of outcome, though in one a search found only a part of the path. Their r²SCAN+rVV10 barriers and other energies differed by a mean 0.018 eV (under 2%), and by at most 0.05 eV but for two reaction energies (0.13 and 0.28 eV), whose searches probably found different products. The other 2 weren't compared. RPBE has no dispersion term, so can put a state that dispersion binds, as it does a large adsorbed molecule, far too high. The methods' agreement is therefore also counted without it."}], "members": [{"member": "0, (*Ge)₂(*GeH)GeI, bond to *Ge (a back bond)", "r²SCAN+rVV10": -0.2, "HSE06-D3(BJ)": -0.3, "rev-vdW-DF2": -0.24, "RPBE": 0.0, "ωB97M-V on a cluster": -0.23}, {"member": "0, (*Ge)₂(*GeH)GeI, bond to *GeH (a dimer bond)", "r²SCAN+rVV10": -0.22, "HSE06-D3(BJ)": -0.32, "rev-vdW-DF2": -0.24, "RPBE": 0.04}, {"member": "1, (*Ge)₂GeI₂, bond to *Ge (a back bond)", "note": "Its own record lists a doubt.", "r²SCAN+rVV10": -0.25, "HSE06-D3(BJ)": -0.37, "rev-vdW-DF2": -0.27, "RPBE": 0.19, "ωB97M-V on a cluster": -0.32}], "agreement": {"margin": 0.03, "all methods but RPBE and ωB97M-V on a cluster": {"on_each_member's_sign": {"agree": 3, "disagree": 0}, "on_each_pair's_order": {"agree": 0, "disagree": 0, "too_close_to_tell": 3}}, "all methods": {"on_each_member's_sign": {"agree": 0, "disagree": 2, "too_close_to_tell": 1}, "on_each_pair's_order": {"agree": 0, "disagree": 2, "too_close_to_tell": 1}}, "HSE06-D3(BJ) against r²SCAN+rVV10": {"on_each_member's_sign": {"agree": 3, "disagree": 0}, "on_each_pair's_order": {"agree": 1, "disagree": 0, "too_close_to_tell": 2}, "mean_difference": -0.107, "mean_absolute_difference_as_percent_of_the_mean_size": 47.8, "mean_absolute_difference_in_changes_between_members_as_percent_of_their_mean_size": 40.0}, "rev-vdW-DF2 against r²SCAN+rVV10": {"on_each_member's_sign": {"agree": 3, "disagree": 0}, "on_each_pair's_order": {"agree": 0, "disagree": 0, "too_close_to_tell": 3}, "mean_difference": -0.0267, "mean_absolute_difference_as_percent_of_the_mean_size": 11.9, "mean_absolute_difference_in_changes_between_members_as_percent_of_their_mean_size": 40.0}, "RPBE against r²SCAN+rVV10": {"on_each_member's_sign": {"agree": 0, "disagree": 2, "too_close_to_tell": 1}, "on_each_pair's_order": {"agree": 0, "disagree": 1, "too_close_to_tell": 2}, "mean_difference": 0.3, "mean_absolute_difference_as_percent_of_the_mean_size": 134.3, "mean_absolute_difference_in_changes_between_members_as_percent_of_their_mean_size": 480.0}, "ωB97M-V on a cluster against r²SCAN+rVV10": {"on_each_member's_sign": {"agree": 2, "disagree": 0}, "on_each_pair's_order": {"agree": 1, "disagree": 0}, "mean_difference": -0.05, "mean_absolute_difference_as_percent_of_the_mean_size": 22.2, "mean_absolute_difference_in_changes_between_members_as_percent_of_their_mean_size": 80.0}}}, {"quantity": "the reaction energy, in eV", "methods_and_checks": [{"for": ["0, (*Ge)₂(*GeH)GeI, bond to *Ge (a back bond)", "1, (*Ge)₂GeI₂, bond to *Ge (a back bond)"], "about": "Plane-wave PAW DFT on slabs in VASP 6.6.1, with no zero-point terms. A learned potential proposed the structures, r²SCAN+rVV10 converged them, and any other method is a single point on those. Where 17 saddles from the same search were set against experiments, mostly for small molecules on silicon and metals, r²SCAN+rVV10's energy from the gas was off by 0.38 eV on average (70% of their mean size), and too low in 16. Against seven measured activation energies of eliminations from silanes, halodisilanes and germanes in the gas, r²SCAN+rVV10 with zero-point terms was off by 0.18 eV on average (8%), and missed our mark on the changes between like reactions (0.28 eV off, or about 100% of their mean size). On those molecules ωB97M-V (7%) and CCSD(T) (5%) met our marks. The highest step of one atom's removal didn't predict the measured activation energies of eight whole etches of Si and SiO₂, and missed our mark. Three of those, all by halogens or their atoms, had a stage for which no path to a stable product was found, and the other five were off by 0.8 eV on average (about 80%). These checks, and any counts of repeated searches, are from calculations in our DFT code, another code. The quickest 26 of 28 steps that were searched afresh in both codes had the same sort of outcome, though in one a search found only a part of the path. Their r²SCAN+rVV10 barriers and other energies differed by a mean 0.018 eV (under 2%), and by at most 0.05 eV but for two reaction energies (0.13 and 0.28 eV), whose searches probably found different products. The other 2 weren't compared. RPBE has no dispersion term, so can put a state that dispersion binds, as it does a large adsorbed molecule, far too high. The methods' agreement is therefore also counted without it. A value “on a cluster” is a hybrid's on the slab, corrected to the named method on a cluster that is cut from it, and so isn't independent of that hybrid's."}, {"for": ["0, (*Ge)₂(*GeH)GeI, bond to *GeH (a dimer bond)"], "about": "Plane-wave PAW DFT on slabs in VASP 6.6.1, with no zero-point terms. A learned potential proposed the structures, r²SCAN+rVV10 converged them, and any other method is a single point on those. Where 17 saddles from the same search were set against experiments, mostly for small molecules on silicon and metals, r²SCAN+rVV10's energy from the gas was off by 0.38 eV on average (70% of their mean size), and too low in 16. Against seven measured activation energies of eliminations from silanes, halodisilanes and germanes in the gas, r²SCAN+rVV10 with zero-point terms was off by 0.18 eV on average (8%), and missed our mark on the changes between like reactions (0.28 eV off, or about 100% of their mean size). On those molecules ωB97M-V (7%) and CCSD(T) (5%) met our marks. The highest step of one atom's removal didn't predict the measured activation energies of eight whole etches of Si and SiO₂, and missed our mark. Three of those, all by halogens or their atoms, had a stage for which no path to a stable product was found, and the other five were off by 0.8 eV on average (about 80%). These checks, and any counts of repeated searches, are from calculations in our DFT code, another code. The quickest 26 of 28 steps that were searched afresh in both codes had the same sort of outcome, though in one a search found only a part of the path. Their r²SCAN+rVV10 barriers and other energies differed by a mean 0.018 eV (under 2%), and by at most 0.05 eV but for two reaction energies (0.13 and 0.28 eV), whose searches probably found different products. The other 2 weren't compared. RPBE has no dispersion term, so can put a state that dispersion binds, as it does a large adsorbed molecule, far too high. The methods' agreement is therefore also counted without it."}], "members": [{"member": "0, (*Ge)₂(*GeH)GeI, bond to *Ge (a back bond)", "r²SCAN+rVV10": 0.12, "HSE06-D3(BJ)": 0.02, "rev-vdW-DF2": 0.05, "RPBE": 0.67, "ωB97M-V on a cluster": 0.1}, {"member": "0, (*Ge)₂(*GeH)GeI, bond to *GeH (a dimer bond)", "r²SCAN+rVV10": -0.21, "HSE06-D3(BJ)": -0.42, "rev-vdW-DF2": -0.26, "RPBE": 0.62}, {"member": "1, (*Ge)₂GeI₂, bond to *Ge (a back bond)", "note": "Its own record lists a doubt.", "r²SCAN+rVV10": -0.44, "HSE06-D3(BJ)": -0.46, "rev-vdW-DF2": -0.45, "RPBE": -0.09, "ωB97M-V on a cluster": -0.43}], "agreement": {"margin": 0.03, "all methods but RPBE and ωB97M-V on a cluster": {"on_each_member's_sign": {"agree": 2, "disagree": 0, "too_close_to_tell": 1}, "on_each_pair's_order": {"agree": 3, "disagree": 0}}, "all methods": {"on_each_member's_sign": {"agree": 1, "disagree": 1, "too_close_to_tell": 1}, "on_each_pair's_order": {"agree": 3, "disagree": 0}}, "HSE06-D3(BJ) against r²SCAN+rVV10": {"on_each_member's_sign": {"agree": 2, "disagree": 0, "too_close_to_tell": 1}, "on_each_pair's_order": {"agree": 3, "disagree": 0}, "mean_difference": -0.11, "mean_absolute_difference_as_percent_of_the_mean_size": 42.9, "mean_absolute_difference_in_changes_between_members_as_percent_of_their_mean_size": 33.9}, "rev-vdW-DF2 against r²SCAN+rVV10": {"on_each_member's_sign": {"agree": 3, "disagree": 0}, "on_each_pair's_order": {"agree": 3, "disagree": 0}, "mean_difference": -0.0433, "mean_absolute_difference_as_percent_of_the_mean_size": 16.9, "mean_absolute_difference_in_changes_between_members_as_percent_of_their_mean_size": 10.7}, "RPBE against r²SCAN+rVV10": {"on_each_member's_sign": {"agree": 2, "disagree": 1}, "on_each_pair's_order": {"agree": 3, "disagree": 0}, "mean_difference": 0.577, "mean_absolute_difference_as_percent_of_the_mean_size": 224.7, "mean_absolute_difference_in_changes_between_members_as_percent_of_their_mean_size": 85.7}, "ωB97M-V on a cluster against r²SCAN+rVV10": {"on_each_member's_sign": {"agree": 2, "disagree": 0}, "on_each_pair's_order": {"agree": 1, "disagree": 0}, "mean_difference": -0.005, "mean_absolute_difference_as_percent_of_the_mean_size": 5.4, "mean_absolute_difference_in_changes_between_members_as_percent_of_their_mean_size": 5.4}}}]}